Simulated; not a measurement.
{"formula": "Na2U2SiO8F2", "space_group": "I4_1/amd", "property": "Seebeck coefficient against doping and temperature", "of": {"carriers": "holes"}, "method": {"name": "Boltzmann equation at a constant relaxation time, on HSE06's bands with spin–orbit coupling, as our own script fitted them to its levels and r²SCAN's", "program": "The DFT code and BoltzTraP2 26.3.1", "known_error": "In our only tests with gaps over 1 eV in r²SCAN, on three oxides and TiCoSb, whose gaps reach 2.2 eV, it fell short of all 14 measured coefficients, typically by a third. Our checks add no k-points between the lines that a note describes, so a value can occasionally be off by several times what they show, above all where many bands cross near an edge, as in a supercell."}, "notes": ["Each mass is that of one parabolic band with as many holes and the same conductivity or Seebeck coefficient.", "The values without an axis are for grains of all orientations side by side.", "While one sign of carrier conducts, the coefficient depends on how the relaxation time changes with energy, and not on its length. The second set of values has scattering in proportion to the density of states, which in doped crystals missed measurements by more, nearly always falling short, and sometimes had the wrong sign.", "Doping only moves the Fermi level in the static crystal's bands, which is crude at 10²¹ per cm³. Phonon drag and polarons are left out, and whether the crystal can be so doped or so heated isn't calculated.", "The remaining notes are on the crystal's structure and ground state.", "Where empty 5f levels set the gap, that in r²SCAN can be far narrower than a hybrid functional's, and we haven't tested it against measurement.", "With spin–orbit coupling a gap in r²SCAN is usually too narrow, so it needn't be nearer the real one than the gap without."], "caution": "Some of these results are doubtful; see the notes after them.", "values": {"net_doping_per_cm3": [1e+18, 1e+19, 1e+20, 1e+21], "seebeck_coefficient_microvolt_per_K": {"300 K": [560, 364, 189, 82], "600 K": [677, 480, 287, 107], "900 K": [720, 522, 325, 130]}, "seebeck_coefficient_with_scattering_by_density_of_states_microvolt_per_K": {"300 K": [482, 286, 108, 65], "600 K": [598, 401, 212, 81], "900 K": [664, 466, 272, 100]}, "seebeck_coefficient_by_axis_microvolt_per_K": {"a": {"300 K": [562, 367, 194, 89], "600 K": [685, 487, 294, 112], "900 K": [726, 527, 330, 133]}, "c": {"300 K": [549, 352, 169, 31], "600 K": [639, 441, 246, 70], "900 K": [687, 488, 291, 104]}}, "conductivity_over_relaxation_time_1e18_per_ohm_m_s": {"300 K": [0.017, 0.17, 1.6, 13], "600 K": [0.014, 0.13, 1.3, 11], "900 K": [0.011, 0.11, 1.0, 8.6]}, "conductivity_over_relaxation_time_by_axis_1e18_per_ohm_m_s": {"a": {"300 K": [0.021, 0.21, 1.9, 17], "600 K": [0.017, 0.17, 1.7, 14], "900 K": [0.014, 0.14, 1.4, 12]}, "c": {"300 K": [0.01, 0.1, 0.94, 4.5], "600 K": [0.0065, 0.065, 0.61, 3.6], "900 K": [0.0043, 0.043, 0.41, 2.8]}}, "fermi_level_below_the_valence_band_top_eV": {"300 K": [-0.1, -0.04, 0.03, 0.15], "600 K": [-0.27, -0.15, -0.03, 0.13], "900 K": [-0.47, -0.29, -0.11, 0.1]}, "conductivity_mass_in_electron_masses": {"300 K": [1.6, 1.6, 1.8, 2.2], "600 K": [2.1, 2.1, 2.2, 2.6], "900 K": [2.7, 2.7, 2.7, 3.3]}, "seebeck_mass_in_electron_masses": {"300 K": [1.7, 1.7, 1.9, 2.9], "600 K": [2.1, 2.1, 2.1, 2.0], "900 K": [1.9, 1.9, 1.9, 1.7]}, "highest_power_factor_over_relaxation_time_1e10_W_per_m_K2_s": {"300 K": 9.4, "600 K": 16, "900 K": 17}, "doping_at_that_power_factor_per_cm3": {"300 K": 7e+20, "600 K": 5e+20, "900 K": 5e+20}, "seebeck_coefficient_at_that_power_factor_microvolt_per_K": {"300 K": 99, "600 K": 168, "900 K": 189}, "with_a_coefficient_of_at_least_100_microvolt_per_K": {"highest_power_factor_over_relaxation_time_1e10_W_per_m_K2_s": {"300 K": 9.4}, "doping_at_that_power_factor_per_cm3": {"300 K": 7e+20}, "seebeck_coefficient_at_that_power_factor_microvolt_per_K": {"300 K": 101}}, "gap_of_these_bands_eV": 3.87}, "structure": {"origin_choice": 2, "cell": {"a": 6.96, "c": 18.433}, "sites": [["Na", "8c", 0, 0, 0], ["U", "8e", 0, 0.25, 0.2014], ["Si", "4b", 0, 0.25, 0.375], ["O", "16h", 0, 0.0108, 0.7971], ["O", "16h", 0, 0.0732, 0.4324], ["F", "8e", 0, 0.25, 0.0815]], "relaxed_in": "r²SCAN", "starting_structure": "a measured one from the Crystallography Open Database"}, "ground_state": {"method": "r²SCAN", "program": "dft", "energy_above_hull_meV_per_atom": 0, "magnetic_order": "none"}, "notes_on_the_results": {"notes": ["Those differ slightly, which adds to the error of any difference between the runs, and can by itself fail a check.", "The bands are r²SCAN's, corrected by a fit to HSE06's own levels at 44 k-points. Near the edges the fit misses a point that is left out of it by about 8 meV, on average.", "The bands have a gap of 3.87 eV, against a gap of 2.12 eV in r²SCAN with spin–orbit coupling. HSE06 places f bands only roughly, so these results would be unreliable if the narrow f bands of U lay near a band edge, which this calculation doesn't tell.", "Within 0.3 eV of their top, the valence bands have maxima at Γ (one valley).", "The sums count the calculated bands' states within 1.2 eV of the band edges, with BoltzTraP2's limit on the Fermi function's argument (fd._FD_XMAX) set to 60. For the second set, our script finds the mean squared velocity at each energy in bins of 0.005 meV, on up to eight randomly shifted k-meshes.", "BoltzTraP2 interpolated the bands from 182 k-points that symmetry leaves distinct, and misses further points near the edges by about 1 meV. The crystal's lattice planes lie up to 9.2 Å apart, so each k-point near a band edge was put on a line of 16 across the zone, at right angles to those planes. As a check, the sums were repeated with lines of half as many, and with a Fourier series that is smoother from one line to the next, each time with other random shifts. That changes the given tables of Seebeck coefficients and conductivities by 4% or less, with a coefficient's size taken as at least 86 μV/K and at most 500.", "The highest power factor is sought among the dopings of 10¹⁷ to 10²¹ per cm³ that give the coefficient the carriers' own sign, and leave the Fermi level within 0.5 eV of the gap. At 300 K its coefficient is under 100 μV/K in size, so the carriers' own conduction of heat would leave a poor thermoelectric."]}, "run_times": {"this_property": ["r²SCAN+SOC single point with band energies, 4 runs (30 atoms, 32 k-points): from 10 s (bands at 3 k-points) to 1.8 min (bands at 44 k-points) on 16 vCPUs, summing to 3.1 min.", "Gaussian-process model of a hybrid's correction to the bands, 4 runs: 1 to 2 s each on 4 vCPUs (AMD EPYC), summing to 7 s.", "HSE06+SOC single point with band energies, 6 runs (30 atoms, 9 k-points, light settings): from 5.8 min (bands at 5 k-points) to 38 min (bands at 9 k-points) on 32 vCPUs (Intel Xeon), summing to 97 min.", "r²SCAN+SOC single point with band energies, 3 runs (30 atoms, 32 k-points): from 18 min to 29 min (both of those: bands at 49 k-points) on 16 vCPUs (Intel Xeon), summing to 76 min.", "BoltzTraP2, band interpolation and Boltzmann transport, 3 runs (30 atoms, 23 bands): from 17 s to 21 s (both of those: 182 irreducible k-points) on 4 vCPUs (AMD EPYC), summing to 57 s.", "BoltzTraP2, band interpolation and search for valleys (30 atoms, 23 bands, 42 irreducible k-points): 2 s on 4 vCPUs (AMD EPYC).", "Together these used 73 vCPU-hours."]}}